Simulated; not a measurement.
{"formula": "Ba4Ca5", "space_group": "I4/mmm", "property": "orbital make-up of the electronic states", "method": {"name": "r²SCAN, with Löwdin's projections of the states", "program": "our DFT code", "known_error": "In our tests on 61 crystals, our DFT code and VASP agreed within 0.05 eV on a centre and 1 point on a share nine times in ten, but another choice of orbitals often changes a share by 10 to 60% of itself, and typically moves a centre by 0.1 eV, or by 0.3 for an early metal's d and 0.7 for a metal's p."}, "notes": ["Our DFT code projects the states on free atoms' orbitals, made orthogonal by Löwdin's method, and our own script averages over energy, so counts and shares are approximate.", "A shell's centre is the mean energy of the middle 80% of its filled states, over all its element's atoms, and its marks are the means around their 10% and 90% points. Its count includes its share of the bonds, so a formally empty shell has one too.", "Energies are from the Fermi level, and states are counted down to −17 eV. A shell may have gaps between its marks, so its centre is a mean and needn't be a level. Weight in a distant band can pull a mark far out, and the centre too.", "Densities of states are of both spins, and are converged to about 5%, except beside narrow peaks and in dips. Those at the Fermi level are averaged over about 0.1 eV, so beside a steep edge they take in its tail.", "The rest of the states lies in shells that aren't named, such as most elements' outer s, or in no orbital, as between the atoms. Most metals' empty p shells aren't projected on, so their neighbours' counts and shares take in part of that weight.", "The empty d shells of Ba and Ca are projected on for the shares, and not for the counts.", "The d shells of Ba and Ca are wide enough to take in part of the neighbours' states, so their weight at the Fermi level can be too high.", "These states are calculated without spin–orbit coupling, which would split Ba 5p."], "caution": "The crystal's structure or ground state is in some doubt; see the notes after the results.", "values": {"filled_shells": {"Ba 5p": {"electrons_per_atom": 6.0, "centre_eV": -14.57, "lower_mark_eV": -14.7, "upper_mark_eV": -14.4}}, "states_at_the_fermi_level_per_eV_per_atom": 1.21, "mean_states_per_eV_per_atom_in_ranges_from_the_fermi_level": {"−1.5 to 0 eV": 0.91, "−0.3 to 0 eV": 1.12, "0 to 0.3 eV": 1.26, "0 to 1.5 eV": 1.74}, "shares_at_the_fermi_level_percent": {"Ba 5d": 46, "Ca 3d": 28, "the rest": 25}, "states_at_the_fermi_level_per_eV_per_atom_of_its_element": {"Ba 5d": 1.26, "Ca 3d": 0.61}}, "structure": {"cell": {"a": 13.165, "c": 5.523}, "sites": [["Ba", "8h", 0.3353, 0.3353, 0], ["Ca", "2a", 0, 0, 0], ["Ca", "8i", 0.3461, 0, 0]], "relaxed_in": "r²SCAN", "starting_structure": "a calculated one from the Alexandria database"}, "ground_state": {"method": "r²SCAN", "program": "our DFT code", "energy_above_hull_meV_per_atom": 34, "magnetic_order": "antiferromagnetic"}, "notes_on_the_results": {"notes": ["Within 1.5 eV of the Fermi level the density of states, per eV and atom and averaged over about 0.1 eV, is highest (2.03) at +0.85 eV. Within 1.5 eV of the Fermi level it is lowest (0.61) at the lower end of that range.", "The remaining notes are on the crystal's structure and ground state.", "DFT often gives a metal weak moments that the real one lacks, so this one's may not be real.", "In its magnetic order, a distortion strains the crystal by up to 0.2%, which is averaged out in the structure that is given."]}, "run_times": {"this_property": ["Our DFT code, r²SCAN single point with density of states, 6 runs (18 atoms, 7×7×7 k-mesh for the density of states, spin-polarised): from 12 min to 78 min (both of those: 4×4×4 k-mesh) on 16 vCPUs (AMD EPYC), summing to 3.6 h.", "Our DFT code, r²SCAN single point with density of states, 2 runs (18 atoms, 6×6×6 k-mesh, 7×7×7 k-mesh for the density of states, spin-polarised): 23 to 65 min each on 32 vCPUs.", "Our DFT code, r²SCAN single point with density of states, with its SCF unconverged, 2 runs (18 atoms, 6×6×6 k-mesh, 7×7×7 k-mesh for the density of states, spin-polarised): 23 to 30 min each on 16 vCPUs (Intel Xeon).", "Together these used 119 vCPU-hours.", "Of these, the runs added for the analysis of the shells (methods run: r²SCAN) used 51 vCPU-hours.", "Of these, the runs added for the analysis of the Fermi level (methods run: r²SCAN) used 68 vCPU-hours.", "A calculation may also rest on runs that weren't added for it."]}}